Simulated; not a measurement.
{"formula": "BaGdAuTe3", "space_group": "Cmcm", "property": "effective masses", "method": {"name": "r²SCAN+rVV10 without spin–orbit coupling or phonons, as the bare bands' conductivity masses, averaged over each edge's carriers at 300 K", "program": "The DFT code and BoltzTraP2 26.3.1", "known_error": "We have no test on magnets, whose masses depend strongly on the functional."}, "notes": ["A carrier's mass is the harmonic mean over directions.", "The distance to the next band is the least at one k-point, among the states within 0.1 eV of the edge.", "Spin–orbit coupling on its heavy atoms can change the masses markedly.", "The moments are held in their order, which a real crystal may have lost at 300 K. Another order, even of nearly the same energy, can halve or double a heavy mass.", "Coordinates of k are in the reciprocal axes of the conventional cell.", "The remaining notes are on the crystal's structure and ground state.", "Without spin–orbit coupling, a narrow gap in r²SCAN+rVV10 of a compound of Sb, Te, Hg or Tl can be too wide as well as too narrow.", "With spin–orbit coupling a gap in r²SCAN+rVV10 is usually too narrow, so it needn't be nearer the real one than the gap without.", "r²SCAN+rVV10 can choose the wrong magnetic order, or give one to a crystal that really has none."], "caution": "The crystal's structure or ground state is in some doubt; see the notes after the results.", "values": {"electron_mass_mₑ": 0.68, "electron_masses_by_direction_mₑ": {"along a": 0.3, "along b": 1.1, "along c": 4.3}, "electron_density_of_states_mass_mₑ": 1.6, "effective_density_of_conduction_states_at_300_K_per_cm3": 4.9e+19, "conduction_bottom_at": "near k = (0, 0.85, 0.11)", "distance_to_the_next_conduction_band_of_its_spin_eV": 0.3, "hole_mass_mₑ": 0.4, "hole_masses_by_direction_mₑ": {"along a": 0.19, "along c": 0.82, "along b": 0.87}, "hole_density_of_states_mass_mₑ": 0.48, "effective_density_of_valence_states_at_300_K_per_cm3": 8.3e+18, "valence_top_at": "Γ", "distance_to_the_next_valence_band_of_its_spin_eV": 0.08}, "structure": {"cell": {"a": 4.47, "b": 14.958, "c": 11.448}, "sites": [["Ba", "4c", 0, 0.2431, 0.25], ["Gd", "4a", 0, 0, 0], ["Au", "4c", 0, 0.5352, 0.25], ["Te", "4c", 0, 0.9209, 0.25], ["Te", "8f", 0, 0.359, 0.5527]], "relaxed_in": "r²SCAN+rVV10", "starting_structure": "a calculated one from the Open Quantum Materials Database"}, "ground_state": {"method": "r²SCAN+rVV10", "program": "dft", "energy_above_hull_meV_per_atom": 0, "magnetic_order": "antiferromagnetic", "kind_of_order_is_decided_in_this_method": false}, "notes_on_the_results": {"notes": ["The remaining notes are on the crystal's structure and ground state.", "The magnetic order is undecided, since the lowest states are too close to rank with confidence.", "The gap depends on the order: in r²SCAN+rVV10 and on the same k-points, another state, with a net moment of 7.0 μB per formula unit, has a gap that is 0.20 eV narrower."]}, "run_times": {"this_property": ["r²SCAN+rVV10 single point with band energies, 7 runs (12 atoms, 120 k-points, spin-polarised): from 13 s (bands at 43 k-points) to 2.2 min (bands at 320 k-points) on 16 vCPUs, summing to 6.9 min.", "BoltzTraP2, band interpolation and Boltzmann transport (12 atoms, 12 bands, 676 irreducible k-points): 21 s on 4 vCPUs (AMD EPYC).", "Together these used 1.9 vCPU-hours."]}}